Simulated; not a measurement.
{"formula": "GaSe", "space_group": "P6_3mc", "property": "second-order optical susceptibility", "method": {"name": "r²SCAN perturbation theory to third order, for the electrons at low frequency with the ions held, on the structure from r²SCAN+rVV10", "program": "The DFT code, with our own scripts for the figures over directions", "known_error": "In our tests on CdTe, ZnGeP₂, GaAs and ZnO, whose gaps in r²SCAN are under 1.5 eV, the largest entries were 1.2, 1.2, 1.35 and 3.2 times those measured with infrared light (ZnO's by Zu et al., arXiv:2304.14532), and a smaller entry was far rougher."}, "notes": ["The response has local fields but no excitons, and keeps r²SCAN's own gap, which is about 1.5 eV on its k-mesh, though a mesh can miss the band edges.", "d is half of χ⁽²⁾, in Voigt's notation with x along a and z along c. Symmetry, and Kleinman's at low frequency, gives the entries that aren't listed, and all change sign in the inverted crystal.", "A powder's d is Kurtz and Perry's root mean square over orientations, which ignores phase matching. The largest d is a size, without its sign.", "The remaining notes are on the crystal's structure and ground state.", "The gap in r²SCAN+rVV10 is typically 20 to 30% too narrow, by our tests."], "structure": {"cell": {"a": 3.755, "c": 32.175}, "sites": [["Ga", "2a", 0, 0, 0], ["Ga", "2a", 0, 0, 0.0756], ["Ga", "2b", "1/3", "2/3", 0.2496], ["Ga", "2b", "1/3", "2/3", 0.3252], ["Se", "2a", 0, 0, 0.2137], ["Se", "2a", 0, 0, 0.3612], ["Se", "2b", "1/3", "2/3", 0.464], ["Se", "2b", "1/3", "2/3", 0.6116]], "relaxed_in": "r²SCAN+rVV10", "starting_structure": "a measured one from the Crystallography Open Database"}, "values": {"powder_d_pm_per_V": 0.81, "largest_d_with_pump_and_harmonic_polarised_alike_pm_per_V": 0.98, "light_polarised_for_that_d": "at θ = 42° from z, at any φ", "d_pm_per_V": {"d33": -0.8, "d31": -0.66}, "refractive_indices_for_light_polarised": {"across c": 2.719, "along c": 2.384}, "miller_ratio_pm_per_V": 0.004}, "measured": ["Measured on GaSe (phase not stated): refractive index 2.98 (single crystal, at 694 nm, in the basal plane, 293 K).", "Measured on GaSe (phase not stated): refractive index 2.54 (single crystal, at 1152.3 nm, along c).", "Measured on GaSe (phase not stated): refractive index 2.9 (single crystal, at 1152.3 nm, in the basal plane).", "Measured on GaSe (phase not stated): refractive index 2.44 (single crystal, at 10600 nm, along c, 293 K).", "Measured on GaSe (phase not stated): refractive index 2.787 (at 10600 nm, in the basal plane)."], "ground_state": {"method": "r²SCAN+rVV10", "program": "dft", "energy_above_hull_meV_per_atom": 0, "magnetic_order": "none"}, "notes_on_the_results": {"notes": ["Miller's ratio is the powder's d over the cube of the mean linear susceptibility. The run bounds its own numerical error at 0.01 pm/V in an entry of d."]}, "run_times": {"this_property": ["r²SCAN DFPT Raman tensors and χ⁽²⁾ with their ground state (16 atoms, 36 k-points, 392-point k-mesh for the density and further k-points of its own for the field's response): 48 s on one H100 GPU."]}}